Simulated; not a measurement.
{"formula": "Ta2Ni3S8", "space_group": "Pbam", "property": "core-level shift in X-ray photoemission", "of": {"line": "Ta 4f", "reference": "tantalum, in space group 229"}, "method": {"name": "r²SCAN without spin–orbit coupling, with a core electron taken out of one atom in a supercell of 78 atoms, and the valence electrons relaxed (ΔSCF). Our own script subtracts the reference crystal's result", "program": "VASP 6.6.1, with our DFT code and pydefect 0.10.1 for a charged supercell's images", "known_error": "In our tests on 31 lines of mostly covalent crystals with a gap and no oxygen or halogen, it missed the measured shifts by 0.3 eV on average, usually too high, and by about 0.9 in diamond, AlN and ZnS, while in ionic oxides most shifts were about 1 eV too high."}, "notes": ["The hole leaves the supercell charged. The screening part includes a correction of +0.13 eV for its periodic images, with the electrons' permittivity of 11.0 to 15.2 that our DFT code gives in r²SCAN.", "Counted from the valence band's top, as the known error's measurements of such crystals are too, a shift tells as much of that top as of the atom's charge. Counted from the Fermi level, as most spectra are, the line would lie higher by up to that top's real distance from the conduction band. The top is r²SCAN's, whose error differs between kinds of state, so a small shift between two crystals with unlike tops may be the functional's.", "A positive shift is a higher binding energy than the reference's. The initial-state part is from the level's depth in the ground state, and the screening part is positive where the hole is screened less well than in the reference. Satellites, vibrations and surfaces are left out.", "The level's depth is from the crystal's own cell, and the screening part from two runs of the supercell with the same settings, with the hole and without. There the hole's atom is a species of its own, and the others may have softer PAW files.", "The reference was calculated at its measured structure."], "values": {"binding_energy_from_the_valence_band_top_eV": 23.25, "binding_energy_shift_eV": 1.65, "initial_state_part_eV": 1.14, "screening_part_eV": 0.51, "counted_from": "the valence band's top", "reference_counted_from": "the Fermi level"}, "structure": {"cell": {"a": 10.36, "b": 14.264, "c": 3.327}, "sites": [["Ni", "2a", 0, 0, 0], ["Ni", "4g", 0.1484, 0.2681, 0], ["Ta", "4h", 0.1888, 0.8742, 0.5], ["S", "4g", 0.015, 0.8455, 0], ["S", "4g", 0.2122, -0.0002, 0], ["S", "4h", 0.0788, 0.3604, 0.5], ["S", "4h", 0.2321, 0.7086, 0.5]], "relaxed_in": "r²SCAN", "starting_structure": "a measured one from the Crystallography Open Database"}, "ground_state": {"method": "r²SCAN", "program": "our DFT code", "energy_above_hull_meV_per_atom": 0, "magnetic_order": "none"}, "notes_on_the_results": {"notes": ["The remaining notes are on the crystal's structure and ground state.", "At its size, the gap in r²SCAN is typically 20 to 40% too narrow, by our tests, and can be under half the real one."]}, "run_times": {"this_property": ["Our DFT code, r²SCAN DFPT permittivity and Born charges with their ground state (26 atoms, 72 k-points, further k-points of its own for the field's response): 2.1 min on 16 vCPUs (AMD EPYC).", "pydefect, image-charge correction: 2 s on 4 vCPUs (Intel Xeon).", "Its runs, timed or not, include those on its reference."]}}